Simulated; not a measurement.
{"formula": "Ca2Cu3In5", "space_group": "Cmc2_1", "property": "plasma frequency and Fermi velocity", "method": {"name": "r²SCAN", "program": "The DFT code and BoltzTraP2 26.3.1", "known_error": "In our tests on 28 metals, its plasma frequencies missed the measured ones by 13% in the median and were mostly too high, most of all in the magnets Fe and FeSn, at 1.7 and 2.6 times the measured."}, "notes": ["BoltzTraP2 interpolated the bands from 1610 irreducible k-points. The sums over the Fermi surface are at 300 K, without spin–orbit coupling. The plasma frequency is Drude's, unscreened. All electrons are taken to have one mean free path λ, which isn't calculated. Correlations that make electrons heavier are left out."], "values": {"plasma_frequency_eV": 3.92, "rms_fermi_velocity_1e5_m_per_s": 5.76, "resistivity_times_mean_free_path_1e-16_ohm_m2": 19.9, "lowest_plasma_frequency_eV": 2.58, "highest_plasma_frequency_eV": 4.88, "resistivity_times_mean_free_path_along_best_axis_1e-16_ohm_m2": 13.8, "resistivity_times_mean_free_path_along_worst_axis_1e-16_ohm_m2": 42.8}, "structure": {"cell": {"a": 4.467, "b": 26.19, "c": 7.245}, "sites": [["Ca", "4a", 0, 0.0216, 0], ["Ca", "4a", 0, 0.3243, 0.0652], ["Cu", "4a", 0, 0.1108, 0.7466], ["Cu", "4a", 0, 0.2728, 0.5731], ["Cu", "4a", 0, 0.4536, 0.7857], ["In", "4a", 0, 0.0973, 0.3686], ["In", "4a", 0, 0.2068, 0.867], ["In", "4a", 0, 0.209, 0.2733], ["In", "4a", 0, 0.3763, 0.5219], ["In", "4a", 0, 0.4465, 0.1725]], "relaxed_in": "r²SCAN", "starting_structure": "a calculated one from the Alexandria database"}, "ground_state": {"method": "r²SCAN", "program": "dft", "energy_above_hull_meV_per_atom": 60, "magnetic_order": "none"}, "notes_on_the_results": {"notes": ["The plasma frequency is 4.88 eV along a, 3.96 along c and 2.58 along b, with a root mean square of 3.92. On their own k-mesh, these sums have 0.38 states per eV and atom at the Fermi level.", "The resistivity times λ is 13.8 × 10⁻¹⁶ Ω m² along a, 18.3 along c and 42.8 along b, with a harmonic mean of 19.9."]}, "run_times": {"this_property": ["r²SCAN single point with band energies, 10 runs (20 atoms, 120 k-points): from 39 s (bands at 51 k-points) to 3.6 min (bands at 805 k-points) on 16 vCPUs (Intel Xeon), summing to 25 min.", "BoltzTraP2, band interpolation and Boltzmann transport, 5 runs (20 atoms, 11 bands): from 3 s (51 irreducible k-points) to 15 s (1,610 irreducible k-points) on 4 vCPUs (Intel Xeon), summing to 32 s.", "Together these used 6.6 vCPU-hours."]}}